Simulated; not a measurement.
{"property": "capture of carriers at a defect's level", "host": "wurtzite AlN", "formula": "AlN", "space_group": "P6_3mc", "defect": "Ge on a site of Al next to Si on a site of Al", "symbol": "Ge_Al–Si_Al", "level": "(0/-1)", "method": "Every value is calculated by DFT, and not measured, in our plane-wave PAW DFT code. Each is under its method's name: the screened hybrid HSE06; DD-r²SCAN, which is r²SCAN with a share of 1/ε∞ = 0.236 of unscreened exact exchange; the middle-range hybrid HISS; or plain r²SCAN, whose gap is too narrow. The cell has 160 sites, on r²SCAN's lattice, with one mean-value k-point and smooth cutoffs centred on 480 eV (HSE06 and HISS) and 510 eV (DD-r²SCAN and r²SCAN). Each charge's start came from a search of many sites, shapes and spins in r²SCAN and HSE06, on an earlier build. HSE06 relaxed those starts. To find two states that a downhill path joins, one charge's structure is then given the other charge and relaxed. Each method relaxed both states at those spins, and followed each along the line through the minima, with closed shells kept unpolarised. Lower electronic states were searched for at both minima's structures, and not at the other points. The points take a looser SCF tolerance than the default, which moved a test's energy by under 0.2 meV. Where the carrier leaves its orbital on the defect, the difference of the two curves is extended as a straight line. Levels have Kumagai and Oba's correction (Phys. Rev. B 89, 195205), and count from that method's own band edges. The ions beyond the cell are added, as a second vibration that a point charge displaces, to the relaxation energies, Huang–Rhys factors, light, barriers and cross-sections. Cross-sections follow Alkauskas, Yan and Van de Walle (Phys. Rev. B 90, 075202), on each method's anharmonic curves. All take HSE06's electron–phonon coupling with the bands within 26 meV of the edge, uncorrected for the cell's charge, and a point charge's Sommerfeld factor at HSE06's harmonic mean mass. That analysis is by our own code. There is no spin–orbit coupling, dispersion term, vibrational entropy or narrowing of the gap by vibrations.", "lab_check": {"result": "This kind missed most of the marks that were set before it was compared with measurements. Only its levels passed. The figures are HSE06's, mostly for Si, Ge and GaN, and no gate oxide or silicon nitride was checked.", "levels": "Passed in HSE06 and DD-r²SCAN, and missed in the other two. 55 of 57 were found, and missed by 0.13 eV on average (10% of the gap), and by up to 0.67. DD-r²SCAN's missed by 0.13, HISS's by 0.18 and r²SCAN's by 0.28. Differences within a host missed by 0.14 eV, which is 90% of their mean size, though those over 0.2 eV had the right sign in 93% of pairs. The only three in oxides (Ga₂O₃ and ZnO) were all about 0.4 eV too shallow (34 to 71% of their depth). HSE06's gaps of GaN and AlN are 8% too narrow, and the other hybrids' 5 to 16% too wide. Oxides' gaps may be further off.", "relaxation_energies": "Missed. 20 were too large by 0.17 eV on average (53% of the measured mean), as an offset and not a factor, and the other hybrids' were larger still. In GaN about 0.07 eV of that comes from how the measured ones are defined. Changes within a host were good to 28%, and those over 0.1 eV had the right sign in 96% of pairs. Ten phonon energies were 37% too low, largely as they leave out the ions beyond the cell.", "light": "Missed. All 16 energies were too low, by 0.45 eV on average (17%; DD-r²SCAN's missed by 12% and HISS's by 11%) and by up to 1.3 in ZnO, though changes over 0.2 eV within a host all had the right sign. Ten widths in GaN were within 11% on average, but their order was unreliable.", "cross_sections": "Missed badly. 30 of 44 got a value. The 16 that release under three times their relaxation energy were off by a median factor of 10, and by up to 10⁵. The other 14 were off by a median factor of about 6,000, and by up to 10¹⁰ or more, nearly all too low, as were all 7 at attractive centres.", "barriers": "Missed. The cross-sections' own had a value for only 11, which missed by 0.02 eV on average, or as much as their size. Of the 16 classical barriers on the curves, 8 were under 0.1 eV, and the rest were 0.12 to 2.3 eV. So a high barrier or a small cross-section here doesn't show that the real capture is slow."}, "known_error": "A random sample, of 69 levels of 25 defects, was repeated in HSE06 in a cell about twice as large, at one k-point. In gaps over 2 eV the levels moved by 0.3% of the gap on average, the relaxation energies by 1.5% of their mean and the barriers by 5% of theirs. In narrower gaps those were 1.3%, 7% and 27%, the last mostly in a few cases. Cross-sections typically moved under twofold, but at worst by over 10⁵ (in Ge). By the later, fuller set of those repeats, about one in nine distances between the minima, and one in seven Huang–Rhys factors, moved by 10% or more. Searching 26 crossings in all coordinates changed their barriers by about 20% of their mean, and lowered 5 by over 0.1 eV. In a small cell, VASP's HSE06 repeated 172 sums of the two relaxation energies to 0.3% of their mean in the wider gaps, and to 0.5% in the narrower. In one more it ended in another electronic state, and was 55% higher. A barrier that rests on an extended curve is rough. Searching 61 defects again, with three times the random moves, found a lower state at 7 of their 183 stable charges (4%).", "definitions": "Q is the mass-weighted distance along the straight line from the higher charge's minimum (x = 0) to the lower's (x = 1). A charge's relaxation energy is its energy at the other's structure above its own minimum. Its phonon energy is from the cell's curvature along Q about that minimum, and its Huang–Rhys factor counts the phonons in its relaxation. A barrier on the curves is the least classical energy at which the two states meet, with the carrier at its band's edge. Tunnelling or a crossing off the line can make a real activation energy far lower, and a repulsive centre's field adds to it. Marcus's is (released − λ)²/4λ, for the mean relaxation energy λ, where the two are within twofold. A capture is inverted if it releases more than the final charge's relaxation energy. Light's energies are vertical ones, between the level and that band's edge. They're given where they lie in the gap and both charges keep the carrier on the defect, and don't show that it glows. A width is at half height, for a Gaussian. It takes one vibration along the line for all those in the cell, and so is narrower than they would give wherever soft and stiff ones both take part. A cross-section is for direct capture by many phonons alone, into one final structure, and is the coefficient over √(3kT/m), with the density-of-states mass. It leaves out capture through excited or hydrogen-like states, other vibrations, Auger capture and light, so a real one can be far larger. The carrier is taken to be in its band, though many oxides trap holes by themselves. A host's atom between the sites, with an empty site beside it, has sometimes just swung aside by about 1 Å, with its bonds whole. A small v is a vacancy.", "notes_with_values_in_HSE06_unless_they_name_another_method": ["Some of these results are doubtful; see the notes after them."], "band_gap_eV": {"HSE06": 5.59, "DD-r²SCAN": 6.65, "HISS": 6.62, "r²SCAN": 4.91}, "level_above_valence_band_eV": {"HSE06": 5.57, "DD-r²SCAN": 6.09, "HISS": 6.15, "r²SCAN": 4.95}, "distance_between_the_minima_u½Å": {"HSE06": 2.49, "DD-r²SCAN": 2.79, "HISS": 2.79, "r²SCAN": 2.61}, "longest_move_of_an_atom_Å": {"HSE06": 0.25, "DD-r²SCAN": 0.29, "HISS": 0.28, "r²SCAN": 0.27}, "part_of_each_relaxation_energy_from_ions_beyond_the_cell_eV": 0.2, "states": [{"charge": 0, "net_spin_μB": 0, "structure_in_HSE06": "One Ge lies on a 4-fold site of Al, with 3 N at 1.98 to 2.01 Å. One Si lies on a 4-fold site of Al, with 4 N at 1.70 to 1.79 Å. Those two atoms are 3.26 Å apart. Of the host's other atoms, these have drawn together: Al–N from 3.08 to 2.02 Å.", "relaxation_energy_eV": {"HSE06": 1.24, "DD-r²SCAN": 1.38, "HISS": 1.43, "r²SCAN": 1.23}, "phonon_energy_meV": {"HSE06": 45, "DD-r²SCAN": 44, "HISS": 46, "r²SCAN": 43}, "Huang_Rhys_factor": {"HSE06": 25.0, "DD-r²SCAN": 29.0, "HISS": 29.0, "r²SCAN": 26.0}}, {"charge": -1, "net_spin_μB": 1, "structure_in_HSE06": "One Ge lies 0.36 Å from a 4-fold site of Al, with 3 N at 2.01 to 2.48 Å. One Si lies on a 4-fold site of Al, with 4 N at 1.70 to 1.79 Å. Those two atoms are 3.28 Å apart. Of the host's other atoms, these have drawn together: Al–N from 3.08 to 2.02 Å.", "relaxation_is_a_rough_one_from_an_extended_curve_in": "HSE06, DD-r²SCAN, HISS and r²SCAN", "relaxation_energy_eV": {"HSE06": 0.95, "DD-r²SCAN": 1.13, "HISS": 1.15, "r²SCAN": 0.97}, "phonon_energy_meV": {"HSE06": 33, "DD-r²SCAN": 32, "HISS": 33, "r²SCAN": 32}, "Huang_Rhys_factor": {"HSE06": 24.0, "DD-r²SCAN": 30.0, "HISS": 31.0, "r²SCAN": 26.0}}], "electron_capture": {"reaction": "Ge_Al–Si_Al(0) + e⁻ → Ge_Al–Si_Al(-1)", "centre": "neutral", "energy_released_eV": {"HSE06": 0.02, "DD-r²SCAN": 0.56, "HISS": 0.47, "r²SCAN": -0.05}, "barrier_rests_on_an_extended_curve_in": "DD-r²SCAN", "Marcus's_barrier_eV": {"HSE06": 0.26, "DD-r²SCAN": 0.1, "HISS": 0.13, "r²SCAN": 0.3}, "absorbed_light_that_frees_the_carrier_eV": {"HSE06": 1.26, "DD-r²SCAN": 1.94, "HISS": 1.9, "r²SCAN": 1.18}, "direct_multiphonon_cross_section_at_300_K_cm²": {"HSE06": 4.7e-20, "DD-r²SCAN": 9.3e-17, "HISS": 2.2e-17, "r²SCAN": 7.6e-21}, "its_range_among_the_hybrids_in_decades": 3.3, "in_HSE06": {"coupling_eV_per_u½Å": 0.016, "coupling_taken_at": "Ge_Al–Si_Al(-1)", "Sommerfeld_factor_at_300_K": 1.0, "coefficient_at_300_K_cm³_per_s": 9.9e-13, "cross_section_cm²": {"150 K": 1e-22, "450 K": 6.1e-19}, "its_activation_energy_near_300_K_eV": 0.19}}, "hole_capture": {"reaction": "Ge_Al–Si_Al(-1) + h⁺ → Ge_Al–Si_Al(0)", "centre": "attractive", "energy_released_eV": {"HSE06": 5.57, "DD-r²SCAN": 6.09, "HISS": 6.15, "r²SCAN": 4.95}, "barrier_rests_on_an_extended_curve_in": "r²SCAN", "barrier_on_the_curves_eV": {"HSE06": "over 2.5", "DD-r²SCAN": "over 2.5", "HISS": "over 2.5", "r²SCAN": "over 2.5"}, "Marcus's_barrier_eV": {"HSE06": "over 2.5", "DD-r²SCAN": "over 2.5", "HISS": "over 2.5", "r²SCAN": "over 2.5"}, "emitted_light_eV": {"HSE06": 4.33, "DD-r²SCAN": 4.71, "HISS": 4.72, "r²SCAN": 3.72}, "its_width_at_0_K_eV": {"HSE06": 0.56, "DD-r²SCAN": 0.56, "HISS": 0.57, "r²SCAN": 0.55}, "doubts_on_the_cross_section": "In HSE06 the capture releases over three times its relaxation energy, where one vibration gives far too little, and other routes usually take over. The coupling along the line is very weak, as it is where symmetry forbids it, so other vibrations, or a band just past the edge, may carry the capture. An attractive centre often captures much faster through its hydrogen-like states.", "direct_multiphonon_cross_section_at_300_K_cm²": {"HSE06": "under 1e-24", "DD-r²SCAN": "under 1e-24", "HISS": "under 1e-24", "r²SCAN": "under 1e-24"}, "in_HSE06": {"coupling_eV_per_u½Å": 0.0004, "coupling_taken_at": "Ge_Al–Si_Al(-1)", "Sommerfeld_factor_at_300_K": 16.0}}, "agreement_between_methods": {"the_level_lies": {"in the gap's upper half": "HSE06, DD-r²SCAN and HISS", "outside the gap": "r²SCAN"}, "the_lower_barrier_on_the_curves_is": {"the electron's": "HSE06, DD-r²SCAN, HISS and r²SCAN"}, "the_electron's_capture_is": {"not inverted": "HSE06, DD-r²SCAN, HISS and r²SCAN"}, "the_hole's_capture_is": {"inverted": "HSE06, DD-r²SCAN, HISS and r²SCAN"}, "range_of_λ_among_the_hybrids_as_percent_of_its_mean": 16}, "atoms_in_HSE06": {"orbital_that_takes_the_carrier": "By Löwdin's projections at x = 0.5 and one k-point, which can make like atoms differ, it has 38% on Ge1 (mostly p) and 13% on N7 (mostly p), and 6% on the half of the atoms that is furthest from the defect.", "bonds_and_near_distances_that_change_most_Å_from_0_to_-1": ["N7–Ge1 2.008 → 2.478", "N7–Al4 1.875 → 1.801", "Al5–N7 1.880 → 1.806", "Al3–N7 1.875 → 1.803", "Al2–N9 1.889 → 1.930", "Al1–N8 1.891 → 1.929"], "columns": "atom | place at x = 0, in Å from the defect's middle | move to x = 1, in Å | moments at x = 0 and 1, in μB | Bader charges likewise", "nearest_atoms": ["Ge1 | 0.01 -0.96 -1.31 | 0.02 -0.22 0.12 | 0.00 0.35 | 1.07 0.54", "Si1 | -0.01 0.96 1.31 | 0.00 0.00 -0.03 | 0.00 0.02 | 3.13 3.12", "N1 | -0.01 -0.73 1.41 | -0.01 0.00 -0.01 | 0.00 0.01 | -2.46 -2.46", "N2 | -0.01 1.12 3.08 | 0.00 0.00 -0.01 | 0.00 0.00 | -2.46 -2.46", "N3 | -1.45 1.75 0.59 | -0.01 0.01 0.00 | 0.00 0.00 | -2.46 -2.47", "N4 | 1.43 1.75 0.59 | 0.01 0.01 0.00 | 0.00 0.00 | -2.46 -2.47", "N5 | 1.62 -1.81 -2.10 | 0.06 -0.03 -0.02 | 0.00 0.03 | -2.27 -2.30", "N6 | -1.61 -1.81 -2.09 | -0.04 -0.01 -0.01 | 0.00 0.03 | -2.27 -2.30", "N7 | -0.01 0.91 -2.04 | -0.01 0.21 -0.07 | 0.00 0.12 | -2.27 -2.35", "Al1 | 1.55 -3.56 -1.38 | -0.04 0.02 0.03 | 0.00 0.06 | 2.48 2.47", "Al2 | -1.55 -3.55 -1.38 | 0.04 0.03 0.03 | 0.00 0.06 | 2.48 2.47", "Al3 | 1.51 1.78 -1.37 | -0.02 0.01 -0.02 | 0.00 0.01 | 2.48 2.48", "Al4 | -1.52 1.78 -1.37 | 0.01 0.02 -0.02 | 0.00 0.01 | 2.48 2.48", "Al5 | 0.00 0.90 -3.92 | 0.00 0.04 0.01 | 0.00 0.01 | 2.48 2.48", "N8 | 3.10 -4.47 -1.96 | -0.01 0.00 0.01 | 0.00 0.00 | -2.48 -2.48", "N9 | -3.11 -4.46 -1.95 | 0.01 0.01 0.01 | 0.00 0.00 | -2.48 -2.48"]}, "curves_in_HSE06": {"columns": "x | Q in u½Å | the cell's energy in eV above its own minimum, of Ge_Al–Si_Al(0) | of Ge_Al–Si_Al(-1). Brackets mark a point that the curve leaves out, as one charge's electrons are changing their state there or before it, and a dash one that wasn't obtained.", "points": ["-0.97 | -2.42 | 2.677 | –", "-0.78 | -1.94 | 1.464 | –", "-0.56 | -1.40 | 0.654 | –", "-0.33 | -0.83 | 0.199 | (0.964)", "0.00 | 0.00 | 0.000 | (0.678)", "0.25 | 0.62 | 0.083 | 0.418", "0.50 | 1.24 | 0.301 | 0.193", "0.75 | 1.87 | 0.625 | 0.049", "1.00 | 2.49 | 1.037 | 0.000", "1.42 | 3.53 | 1.898 | 0.145", "1.86 | 4.62 | 2.983 | 0.597", "2.32 | 5.77 | 4.304 | 1.395", "2.81 | 6.98 | 5.909 | 2.605"]}, "host_crystal": {"primitive_cell_Å": ["3.1071 0.0000 0.0000", "-1.5536 2.6908 0.0000", "0.0000 0.0000 4.9789"], "supercell_matrix": [[-4, 0, 0], [1, -2, 2], [2, 5, 0]], "nearest_image_Å": 12.4, "means_over_directions_in_r²SCAN": {"optical_permittivity": 4.24, "static_permittivity": 8.23, "mean_longitudinal_optical_phonon_meV": 113}, "masses_of_one_band_and_valley_in_HSE06": {"electron": {"density_of_states": 0.3, "harmonic_mean": 0.3}, "hole": {"density_of_states": 1.6, "harmonic_mean": 0.64}}}, "notes_on_the_results": {"notes_with_values_in_HSE06_unless_they_name_another_method": ["This Ge_Al–Si_Al(-1) lies 0.16 eV above the lowest that was found at that charge, and so is metastable. The level between the two charges' lowest states is at 5.41 eV from the valence band's edge.", "Ge_Al–Si_Al(-1) is never the lowest charge (a negative U), by at least 0.05 eV: 0 and -2 are equal at 5.36 eV from the valence band's edge.", "In r²SCAN the level lies outside the gap, so one of the two charges would give up its carrier to a band."]}, "run_times": ["HSE06 relaxation and search for lower electronic states in our DFT code, 4 runs (160 atoms): 17 to 25 s each on one H100.", "HSE06 in our DFT code: both charges' relaxations, the points of both curves, and the searches for lower electronic states (160 atoms): 157 s on one H100.", "HSE06 relaxation of the perfect supercell, and band edges in the primitive cell, in our DFT code (160 atoms): 16 s on one H200.", "HSE06 electron–phonon couplings with the band edges in our DFT code (160 atoms): 111 s on one H100.", "DD-r²SCAN in our DFT code: both charges' relaxations, the points of both curves, and the searches for lower electronic states (160 atoms): 261 s on one H100.", "DD-r²SCAN relaxation of the perfect supercell, and band edges in the primitive cell, in our DFT code (160 atoms): 17 s on one H200.", "HISS in our DFT code: both charges' relaxations, the points of both curves, and the searches for lower electronic states (160 atoms): 157 s on one H100.", "HISS relaxation of the perfect supercell, and band edges in the primitive cell, in our DFT code (160 atoms): 34 s on one H200.", "r²SCAN in our DFT code: both charges' relaxations, the points of both curves, and the searches for lower electronic states (160 atoms): 454 s on 32 vCPUs (Intel Xeon 6975P-C).", "r²SCAN relaxation of the perfect supercell, and band edges in the primitive cell, in our DFT code (160 atoms): 12 s on one H200."]}